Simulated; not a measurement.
{"material": "amorphous C₆₉H₁₃Si₁₁O₇ at 2.649 g/cm³", "nominal_atomic_percent": {"C": 69.0, "H": 13.0, "O": 7.0, "Si": 11.0}, "how_its_cells_were_made": "Learned potentials (NEPs) cooled 6 melts of about 108 atoms (starting temperature 4000 K) at 35 to 140 K/ps, at the stated density. Of several coolings of each, the amorphous one of lowest energy was annealed by the learned potential PET-MAD. The amorphous ones were 5 from NEP89. VASP, in r²SCAN+rVV10 without spin, then relaxed each glass's atoms at 0 K. Springs hindered gas molecules from forming while it was hot, and O from bonding to C or H. The density is an input. So fast a quench leaves far more dangling bonds than a real film has, and the composition may really crystallise or unmix.", "remarks": ["Some of these results are doubtful; see the notes after them."], "cell": "Number 2 of 5. One cell's values scatter about the glass's.", "atoms_in_the_cell": {"C": 74, "H": 14, "O": 7, "Si": 12}, "structure": {"method": "A learned potential's quench, last relaxed in r²SCAN+rVV10 by our DFT code.", "cubic_cell_side_angstrom": 9.463, "positions_angstrom": {"C": [[3.29, 7.67, 8.56], [9.34, 3.25, 3.6], [2.65, 5.9, 3.95], [4.07, 3.34, 7.84], [1.1, 5.91, 6.33], [7.8, 5.41, 1.86], [3.01, 0.86, 0.67], [9.17, 6.09, 6.16], [2.41, 7.21, 3.65], [4.39, 4.12, 3.75], [6.53, 6.16, 5.34], [2.84, 1.53, 1.96], [4.57, 2.52, 8.94], [3.5, 8.13, 3.99], [0.83, 0.37, 2.31], [8.5, 7.6, 1.53], [2.15, 8.73, 8.43], [3.81, 1.95, 2.82], [5.93, 9.15, 7.21], [2.2, 3.59, 3.48], [0.31, 7.29, 9.03], [6.55, 8.78, 8.54], [7.6, 1.42, 3.54], [0.01, 9.43, 4.67], [4.74, 7.76, 4.37], [6.3, 8.44, 6.14], [1.86, 0.3, 6.19], [5.32, 4.21, 2.82], [3.42, 4.79, 5.99], [1.84, 4.76, 5.75], [5.24, 1.91, 2.57], [8.02, 0.28, 4.49], [1.1, 2.67, 3.17], [5.42, 0.66, 4.59], [9.31, 8.48, 7.05], [3.97, 5.62, 7.17], [1.64, 4.82, 4.21], [2.53, 0.25, 7.39], [7.95, 6.4, 0.7], [1.05, 9.02, 1.15], [0.11, 4.73, 3.75], [8.14, 2.73, 3.94], [7.42, 3.46, 4.98], [1.13, 7.7, 3.11], [4.82, 0.59, 6.89], [3.81, 3.36, 6.39], [3.11, 6.76, 7.53], [0.69, 9.1, 3.45], [1.44, 1.64, 2.4], [9.11, 6.06, 9.21], [3.83, 0.69, 7.81], [4.63, 1.18, 5.57], [3.9, 2.44, 5.39], [6.05, 1.37, 3.5], [5.66, 3.13, 1.86], [2.05, 9.42, 0.27], [0.56, 9.25, 5.94], [7.16, 7.33, 6.12], [5.13, 6.04, 0.79], [5.83, 8.74, 4.74], [4.0, 5.34, 4.55], [8.51, 7.29, 6.49], [4.77, 4.76, 0.09], [9.38, 6.94, 2.7], [4.14, 1.07, 9.23], [3.52, 2.92, 3.95], [5.24, 6.37, 4.39], [1.79, 6.83, 7.06], [9.41, 8.26, 0.56], [5.02, 3.46, 0.53], [7.13, 8.63, 3.95], [4.14, 4.66, 8.29], [1.04, 7.83, 7.88], [9.28, 5.44, 2.42]], "H": [[3.61, 8.03, 1.74], [3.29, 9.19, 3.88], [1.45, 3.82, 6.14], [2.55, 3.99, 2.51], [6.75, 3.08, 1.8], [5.9, 7.55, 2.18], [8.91, 5.46, 8.32], [7.58, 4.42, 1.5], [7.55, 7.65, 4.13], [6.34, 3.53, 4.88], [8.0, 1.2, 2.53], [2.24, 0.92, 5.39], [8.78, 7.01, 3.61], [7.65, 0.57, 5.48]], "O": [[7.9, 3.19, 0.08], [9.31, 1.2, 8.84], [9.21, 3.3, 7.3], [7.1, 1.88, 7.48], [6.7, 4.31, 7.44], [1.02, 3.62, 0.19], [2.34, 5.82, 1.0]], "Si": [[7.68, 3.2, 6.72], [0.9, 5.12, 0.88], [9.33, 2.81, 8.85], [8.45, 9.29, 8.53], [5.96, 0.4, 0.48], [7.0, 8.57, 2.12], [8.15, 5.19, 4.95], [6.57, 2.37, 8.99], [3.55, 6.96, 0.75], [6.39, 6.89, 9.08], [5.95, 5.75, 7.1], [5.97, 5.85, 2.52]]}}, "density": {"method": "It's an input.", "g_per_cm3": 2.65}, "pressure": {"method": "The static pressure at that density, in r²SCAN+rVV10 by our DFT code.", "known_error": "It was within 1.5 GPa of VASP's in 19 films. It depends on the quench, and isn't a prediction of a deposited film's stress.", "gpa": 7.2}, "thermal_conductivity": {"method": "Calculated by the harmonic theory of Allen and Feldman, in r²SCAN+rVV10 without spin, by our plane-wave PAW DFT code. That relaxed the cell's atoms again at its volume, to 0.003 eV/Å, and found its force constants by perturbation theory, at 500 eV and the k-point (¼, ¼, ¼). They were interpolated to 4×4×4 wavevectors, with the long-ranged forces of the Born charges. A mode's diffusivity sums its couplings to the others by the heat flux, and we gave that sum's delta function a Gaussian's standard deviation of 2.5 meV, which is four spacings of the lower half of the modes. The modes have Bose–Einstein statistics, and the structure is frozen at every temperature. Anharmonicity, the long free paths of sound waves, any electrons' heat and a film's interfaces are left out.", "known_error": "It failed its check, and can read far too low. For 17 films of silicon nitride, silicon and carbon at room temperature, it gave a median 0.7 of the measured value, and 0.4 to 1.0 for eight in ten. It told them apart no better than one constant does. Hydrogenated silicon came out at a third of the measured value, and a bulk diamond-like carbon at under a tenth. Three carbon films read 0.8 to 1.5 at room temperature, and 0.4 to 0.9 at 100 K.", "cautions": ["Some of these results are doubtful; see the notes after them."], "at_300_k_w_per_m_k": 1.33, "along_x_y_and_z_at_300_k_w_per_m_k": [1.39, 1.37, 1.24], "by_temperature_w_per_m_k": {"100 K": 0.371, "150 K": 0.662, "200 K": 0.926, "250 K": 1.15, "300 K": 1.33, "400 K": 1.6, "500 K": 1.78, "600 K": 1.9}, "notes_on_the_results": {"cautions": ["In this cell, halving or doubling the Gaussian changes the value at 100 K by 16%."]}}, "dielectric_response": {"method": "Perturbation theory in r²SCAN+rVV10 by our DFT code, on a shifted 2×2×2 mesh, with the ions' part from the harmonic modes at Γ. One soft mode can dominate that part in a cell.", "known_error": "These weren't checked against measurements, and defect levels in a quenched cell's gap can inflate them. In 16 cells the electronic constant was a median 7% above that of a method in VASP, and the static one 11%.", "electronic_dielectric_constant": 10.1, "static_dielectric_constant": 12.9, "mean_born_charges_e": {"C": -0.24, "H": -0.04, "O": -2.19, "Si": 2.78}}, "notes_on_the_results": {"remarks": ["1 of the 6 melts ended with crystallites or stacked layers, and is left out."]}, "run_times": ["r²SCAN+rVV10 relaxation, perturbation theory with a field and Allen–Feldman sums in our DFT code (107 atoms): 454 s on 16 vCPUs (AMD EPYC)."]}